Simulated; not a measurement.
{"formula": "Ca2LaNi", "space_group": "Cmcm", "property": "relaxed structure and formation energy", "method": {"name": "r²SCAN", "program": "dft", "known_error": "On layered and molecular crystals in our tests, it missed measured formation enthalpies by 0.09 eV per atom on average, and without dispersion forces made volumes 4% too large. Its competing phases and elements may have used any of our builds. Put on one zero, their energies agreed within 0.13 meV per atom in nine of ten, but about one magnetic run in fifty ended in another state."}, "notes": ["A learned potential took the relaxation's first steps, and DFT finished it. No distortion of lower symmetry was looked for, except any that an order of spins or orbitals brings, so the crystal may be unstable against one.", "The hull is built from a list of measured and predicted phases of these elements, in the same method. Most of those were relaxed by a learned potential and then loosely by DFT, which in a few left the potential's cell as it was.", "In our tests the cohesive energies of 22 transition metals missed by 0.4 eV per atom on average, and a compound carries its elements' errors in proportion.", "The states at the Fermi level are averaged over about 0.1 eV.", "The formation energy is relative to fcc Ca, double hcp La and ferromagnetic fcc Ni.", "Our list of phases has no other structure of this formula, so none was compared."], "caution": "Some of these results are doubtful; see the notes after them.", "structure": {"cell": {"a": 3.824, "b": 12.923, "c": 10.165}, "sites": [["Ca", "8f", 0, 0.1442, 0.0733], ["La", "4c", 0, 0.4042, 0.25], ["Ni", "4c", 0, 0.7652, 0.25]], "relaxed_in": "r²SCAN", "before_relaxation": {"source": "a calculated one from the Alexandria database", "space_group": "Cmcm", "cell": {"a": 3.863, "b": 12.837, "c": 10.055}, "sites": [["Ca", "8f", 0, 0.1441, 0.0717], ["La", "4c", 0, 0.4087, 0.25], ["Ni", "4c", 0, 0.7646, 0.25]]}}, "values": {"formation_energy_eV_per_atom": -0.079, "energy_above_hull_meV_per_atom": 53, "cohesive_energy_eV_per_atom": 3.27, "band_gap_eV": 0.0, "states_at_fermi_level_per_eV_per_atom": 0.98, "unenhanced_sommerfeld_coefficient_mJ_per_K2_per_mol_of_atoms": 2.3, "density_g_per_cm3": 3.67, "volume_Å3_per_atom": 31.4, "magnetic_order": "ferromagnetic", "kind_of_order_is_decided_in_this_method": false, "net_moment_μB_per_formula_unit": 0.46, "dimensions_of_bonding": 2, "is_polar": false, "nearest_neighbours_Å": {"La–Ni": 2.62, "Ca–Ni": 3.05}, "neighbours": {"Ca": "3 Ni (2 at 3.05 and 1 at 3.49 Å, the nearest two 78° apart), 5 Ca (1 at 3.59, 2 at 3.66 and 2 at 3.82 Å) and 3 La (1 at 3.81 and 2 at 3.85 Å)", "La": "2 Ni at 2.62 Å (94° apart), 6 Ca (2 at 3.81 and 4 at 3.85 Å) and 2 La at 3.82 Å", "Ni": "2 La at 2.62 Å (94° apart) and 6 Ca (4 at 3.05 and 2 at 3.49 Å)"}, "shortest_distances_of_other_pairs_Å": {"Ni–Ni": 3.82}, "lowest_mixture_of_other_formulas": [{"formula": "LaNi", "space_group": "Cmcm", "share_of_atoms": 0.5, "formation_energy_eV_per_atom": -0.264, "structure_is_from": "the Materials Project"}, {"formula": "Ca", "share_of_atoms": 0.5}], "energy_above_that_mixture_meV_per_atom": 53}, "notes_on_the_results": {"notes": ["The strongest bonds, judged by their lengths, form layers, and the shortest contact between those is Ca–Ca at 4.01 Å.", "The relaxed crystal is itself among the listed phases, one built by analogy with a form of LaMg₂Ni.", "The magnetic order is undecided, since a rougher run with opposed spins, which are slight within the atomic spheres, ended near or below parallel spins and wasn't followed up. DFT often gives a metal weak moments that the real one lacks, so this one's may not be real.", "The Ca–Ca contact of 4.01 Å isn't counted as a bond, but is at most 5% longer than the bonds in Ca metal, so the crystal's bonding may well be three-dimensional after all."]}, "run_times": {"relaxation_and_ground_state": ["The learned potential PET-OMat, first guess at the structure, which DFT may not use (8 atoms): 9 s on 4 vCPUs (AMD EPYC).", "r²SCAN single point, 7 runs (8 atoms): from 14 s (144 k-points, light settings) to 89 s (144 k-points, spin-polarised, light settings) on 4 vCPUs (AMD EPYC), summing to 5.1 min.", "r²SCAN single point, 3 runs (spin-polarised): from 19 s to 40 s (both of those: 16 atoms, 72 k-points, light settings) on 16 vCPUs (AMD EPYC), summing to 91 s.", "r²SCAN relaxation (8 atoms, 160 k-points, 5 steps): 11 s on 16 vCPUs (AMD EPYC).", "r²SCAN single point with band energies (8 atoms, 432 k-points, bands at 168 k-points, spin-polarised): 37 s on 16 vCPUs (AMD EPYC).", "Together these used 58 vCPU-minutes."]}}